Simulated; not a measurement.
{"formula": "Y3GaO6", "space_group": "Cmc2_1", "property": "a calculation that gave no result", "of": {"calculation": "a search for hops corrected by DFT", "settings": {"ion": "O", "by": "vacancy", "directions": 3}}, "method": {"name": "a search for hops corrected by DFT, for the crystal as relaxed in r²SCAN", "program": "UPET 0.3.1, and the DFT code"}, "notes": ["The remaining notes are on the crystal's structure and ground state.", "The gap in r²SCAN is typically 20 to 30% too narrow, by our tests."], "structure": {"cell": {"a": 8.845, "b": 11.095, "c": 5.403}, "sites": [["Y", "4a", 0, 0.1023, 0], ["Y", "8b", 0.1933, 0.3946, 0.0466], ["Ga", "4a", 0, 0.3068, 0.5785], ["O", "4a", 0, 0.2849, 0.2419], ["O", "4a", 0, 0.4601, 0.7219], ["O", "8b", 0.1575, 0.2361, 0.7564], ["O", "8b", 0.1604, 0.0166, 0.2742]], "relaxed_in": "r²SCAN", "starting_structure": "a calculated one from the Materials Project"}, "ground_state": {"method": "r²SCAN", "program": "dft", "energy_above_hull_meV_per_atom": 1, "magnetic_order": "none"}, "notes_on_the_results": {"notes": ["No barrier is given for O by vacancies in all three directions, since one candidate hop's saddle wasn't reached or wasn't sought, and the learned potential's rough energy halfway along it, 2.24 eV in this supercell, leaves open that this hop gives a lower path, once 0.76 eV is allowed for that energy's error. The search ran in the learned potential PET-MAD, in a supercell of 80 atoms that repeats every 10.4 Å, with the crystal's lattice held. The vacancy is made by removing O²⁻, against a uniform background charge. As the potential relaxes it in this supercell, without DFT, the vacancy is lowest at O2. It is 0.06 eV higher at O1, 0.09 eV higher at O3 and 0.75 eV higher at O4. In r²SCAN, O4 is the lowest, and O2 is 0.43 eV higher, O3 is 0.57 eV higher and O1 is 1.92 eV higher. As DFT relaxed O2, an atom moved 0.8 Å, so its energy may be another form's. As DFT relaxed O3, an atom moved 0.8 Å, so its energy may be another form's. Energies are counted from the vacancy's lowest form, and the potential's values, in the same supercell, are in brackets. Those values and all of the potential's other figures below come from structures that the potential relaxed and DFT didn't. The potential's figures are counted from its own lowest form, which it puts 0.75 eV below the one that is lowest in r²SCAN. The vacancy's hops calculated in r²SCAN are one from O4 to O4, of 2.73 Å in the bc plane, with its saddle at 0.83 eV (1.66); one from O4 to O4, of 2.84 Å along a, at 0.89 eV (1.75); one from O2 to O2, of 2.84 Å in the bc plane, at 1.11 eV (1.58); one from O4 to O3, of 3.18 Å, at 1.29 eV (1.96); one from O2 to O3, of 2.85 Å, at 1.32 eV (2.10); one from O4 to O3, of 2.81 Å along b, at 1.35 eV (2.06); one from O3 to O3, of 3.17 Å, at 1.76 eV (2.22). The potential's own energies, on structures that it relaxed and DFT didn't, give 2.06 eV in this supercell. Taken as they stand, DFT's give a path in all three directions at 1.35 eV. That figure is at best an upper limit, and doesn't count as a value. The potential's own figures are also in doubt, since the vacancy's forms shift against each other by 1.31 eV between supercells of 80 and 320 atoms. Within one search, any second potential only recalculates the energies, with no atom moved, and its figures aren't given here."]}, "run_times": {"this_calculation": ["The learned potential PET-MAD, relaxations and nudged elastic bands for a vacancy's hops, then single points of the smaller cell in PET-OMat (79 atoms, at least 16 paths, minima and saddles relaxed again with 319 atoms): 25 min on 16 vCPUs (Intel Xeon).", "The learned potential PET-MAD, finite-difference Hessian to precondition DFT's steps, 11 runs (79 atoms): 56 to 90 s each on 4 vCPUs, summing to 14 min.", "r²SCAN single point, 3 runs (79 atoms, 1 k-point, charged cell): 30 to 33 s each on 4 vCPUs (AMD EPYC), summing to 94 s.", "r²SCAN single point, 48 runs (79 atoms, 1 k-point, charged cell): 18 to 31 s each on 4 vCPUs (AMD EPYC), summing to 17 min.", "Together these used 9.0 vCPU-hours."]}}